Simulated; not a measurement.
{"property": "binding energies and charge levels of a defect pair", "host": "bulk 2H-WS₂", "formula": "WS2", "space_group": "P6_3/mmc", "defect": "C on a site of S next to Ta on a site of W", "symbol": "C_S–Ta_W", "method": "The defects' values and the gaps are calculated by DFT, and not measured. The main ones are the hybrid HSE06's, with r²SCAN's beside them where those were obtained. The program is the DFT code, a plane-wave PAW code, at 420 eV, with one mean-value k-point in each supercell. In every functional the cell is held at the measured lattice, and the host's sites and the distances between them are r²SCAN's. At each charge r²SCAN relaxed many starts in the small cell (sites, bonds made or broken, spins and random moves), and the best of those in the main cell. HSE06 then relaxed the best few at the charges that might be stable, with further starts where a carrier might settle on one atom. Charged cells have Kumagai and Oba's correction (Phys. Rev. B 89, 195205), by our own code, with the static permittivity. Band edges are the perfect crystal's in the same functional, a hybrid's from a coarse mesh plus r²SCAN's change to a fine one, and they aren't shifted to the measured gap. As a check of the size, r²SCAN's lowest structures were relaxed again in the large cell. There is no spin–orbit coupling, dispersion term or vibrational energy. Each run's spin is collinear and fixed. Open shells with no net spin were tried only on dangling bonds in a covalent crystal, or where some moments had turned over by themselves. Holes on separate anions were mostly tried only with parallel spins, so their net spin is undecided.", "known_error": "Against 60 measured levels of pairs, most of them in Si and none a deep one in an oxide, this method's HSE06 missed by 0.09 eV on average and by at most 0.42, so close levels or spins may be in the wrong order, and 14 of the 60 came out metastable or at or beyond a band's edge. Against 18 measured binding energies HSE06 missed by 0.21 eV on average and by at most 0.74, nearly always binding too strongly. Other functionals' values weren't checked against measurements. Levels in wide-gap oxides and nitrides are probably less sure, since they move with the share of exact exchange. The large cell moved about 95% of r²SCAN's levels and bindings by 0.09 eV or less, though it tends to move a layered host's further. Searching 61 defects again, with three times the random moves, found a lower state in HSE06 for 5 of them, by 0.2 to 0.5 eV, and at 7 of 183 stable charges.", "definitions": "The two parts are nearest neighbours of their kinds of site, and an interstitial lies beside its partner or on an atom beside it. A binding energy is the separate parts' energy less the pair's, so it's positive where they attract. At a fixed charge the parts share it in the cheapest way that their counted states allow, which may leave a hole (h⁺) or an electron (e⁻) to the crystal. At a given Fermi level each has its own stable charge, and electrons come and go at that level. A neutral defect is the lowest of its neutral state and its charged ones with their carriers given to the crystal, at the band's edge or self-trapped. Each charge has the lowest sites, shape and spin that were found for it, so a level may join states on unlike sites. Levels are thermodynamic. Stable charges, structures and unlabelled values are HSE06's. A level at or just beyond an edge is of a localised state, and may lie inside the real gap, above all where HSE06's is too narrow. Another functional's values are for the same charges, from its own valence band, and may lie outside its own gap. They're left out where no such state was obtained in it, or its lowest isn't counted. A state isn't counted if a carrier has over 30% of its weight spread on the far half of the atoms, so shallow, hydrogen-like levels are missing, and such a donor or acceptor shows as charged across the gap. Nor is one in which the host breaks down at an extreme charge, by joining its anions with more holes than the parts bring or by further atoms leaving their sites, though most that have a milder charge's shape do count, as do most pairs with v_O at +2. Such states weren't searched in full. A state's energy is its cell's less the perfect cell's, with its electrons exchanged at the valence band's top and no reservoir for its atoms. Its nearest atoms are in Å from its middle. An atom's moment is the spin in its share of the cell, which can be a neighbour's dangling bond's. A small v is a vacancy.", "notes_with_values_in_HSE06_unless_they_name_another_method": ["Some of these results are doubtful; see the notes after them."], "band_gap_eV": {"HSE06": 1.51, "r2SCAN": 1.09}, "binding_energies": {"at_fixed_charge": [{"reaction": "C_S(0) + Ta_W(-1) → C_S–Ta_W(-1)", "binding_eV": {"HSE06": -0.21, "r2SCAN": -0.21, "r2SCAN_in_the_large_cell": -0.2}}, {"reaction": "C_S(-1) + Ta_W(-1) → C_S–Ta_W(-2)", "binding_eV": {"HSE06": -0.81, "r2SCAN": -0.77, "r2SCAN_in_the_large_cell": -0.7}}], "by_fermi_level_in_HSE06": [{"fermi_level": "the valence band's top", "reaction": "C_S(0) + Ta_W(-1) → C_S–Ta_W(-1)", "binding_eV": {"HSE06": -0.21}}, {"fermi_level": "mid-gap", "reaction": "C_S(-1) + Ta_W(-1) → C_S–Ta_W(-1) + e⁻", "binding_eV": {"HSE06": -0.44}}, {"fermi_level": "the conduction band's bottom", "reaction": "C_S(-2) + Ta_W(-1) → C_S–Ta_W(-2) + e⁻", "binding_eV": {"HSE06": -0.89}}], "between_neutral_defects_in_HSE06": {"binding_eV": {"HSE06": -0.21}, "with_their_carriers_in_the_crystal": ["C_S–Ta_W(-1)", "Ta_W(-1)"]}}, "stable_charges_in_HSE06": [-1, -2], "charge_transition_levels": [{"transition": "(-1/-2)", "above_valence_band_eV": {"HSE06": 1.12, "r2SCAN": 0.9, "r2SCAN_in_the_large_cell": 0.82}, "below_conduction_band_in_HSE06_eV": 0.38}], "parts_alone": {"C_S": {"stable_charges_in_HSE06": [0, -1, -2], "charge_transition_levels": [{"transition": "(0/-1)", "above_valence_band_eV": {"HSE06": 0.53, "r2SCAN": 0.34, "r2SCAN_in_the_large_cell": 0.33}, "below_conduction_band_in_HSE06_eV": 0.98}, {"transition": "(-1/-2)", "above_valence_band_eV": {"HSE06": 1.42, "r2SCAN": 1.13, "r2SCAN_in_the_large_cell": 1.1}, "below_conduction_band_in_HSE06_eV": 0.08}]}, "Ta_W": {"stable_charges_in_HSE06": [-1], "charge_transition_levels": []}}, "states": [{"method": "HSE06", "charge": -1, "stable_for_fermi_levels_eV": [0.0, 1.12], "net_spin_μB": 0, "structure": "One Ta lies on a 6-fold site of W, with 1 C at 2.06 Å, 5 S at 2.44 to 2.48 Å and 2 W at 3.13 Å. One C lies 0.66 Å from a 3-fold site of S, with 2 W at 2.02 Å, 1 Ta at 2.06 Å and 1 S at 2.59 Å. Those two atoms are 2.06 Å apart.", "energy_eV": {"HSE06": 1107.888}, "of_which_Kumagai_Oba_correction_eV": 0.226, "nearest_atoms": ["Ta -0.80 -0.46 -0.46", "C 0.80 0.46 0.46", "W 0.79 2.24 -0.48", "W 2.34 -0.44 -0.48", "S -0.80 -2.31 1.12", "S -2.40 0.47 1.12", "S -0.81 -2.35 -2.01", "S -2.44 0.47 -2.01", "S 0.80 0.46 -2.12", "S 3.90 0.46 1.10", "S 2.35 3.15 1.10", "S -0.80 3.13 1.09", "S 2.31 -2.26 1.09", "W -2.41 2.28 -0.44", "W 0.77 -3.23 -0.44", "W -2.38 -3.22 -0.44", "W -3.98 -0.46 -0.44"], "next_state_found": {"method": "HSE06", "higher_by_eV": {"HSE06": 0.66}, "net_spin_μB": 2, "structure": "One Ta lies on a 6-fold site of W, with 1 C at 2.18 Å, 5 S at 2.43 to 2.46 Å and 2 W at 3.10 to 3.11 Å. One C lies 0.57 Å from a 3-fold site of S, with 2 W at 2.01 to 2.02 Å and 1 Ta at 2.18 Å. Those two atoms are 2.18 Å apart. Its largest moments, in μB, are 0.74 on C, 0.20 on Ta, 0.15 on W and 0.12 on W."}}, {"method": "HSE06", "charge": -2, "stable_for_fermi_levels_eV": [1.12, 1.51], "net_spin_μB": 1, "structure": "One Ta lies on a 6-fold site of W, with 1 C at 2.09 Å, 5 S at 2.44 to 2.46 Å and 2 W at 3.08 Å. One C lies 0.55 Å from a 3-fold site of S, with 2 W at 2.04 Å and 1 Ta at 2.09 Å. Those two atoms are 2.09 Å apart. Its largest moments, in μB, are 0.55 on C.", "energy_eV": {"HSE06": 1109.013}, "of_which_Kumagai_Oba_correction_eV": 0.753, "nearest_atoms": ["Ta -0.79 -0.45 -0.52", "C 0.79 0.45 0.52", "W 0.77 2.21 -0.52", "W 2.29 -0.44 -0.53", "S -0.82 -2.30 1.07", "S -2.40 0.44 1.07", "S -2.45 0.45 -2.07", "S -0.83 -2.34 -2.07", "S 0.78 0.45 -2.19", "S 3.87 0.44 1.05", "S 2.31 3.13 1.05", "S 2.30 -2.26 1.04", "S -0.81 3.12 1.04", "W -2.42 2.26 -0.50", "W 0.74 -3.22 -0.50", "W -2.41 -3.22 -0.49", "W -4.00 -0.48 -0.49"]}, {"method": "HSE06", "charge": -3, "stable_for_fermi_levels_eV": null, "net_spin_μB": 0, "structure": "One C lies 0.50 Å from a 3-fold site of S, with 2 W at 2.00 Å and 1 Ta at 2.09 Å. One Ta lies on a 6-fold site of W, with 1 C at 2.09 Å, 5 S at 2.45 to 2.46 Å and 3 W at 3.00 to 3.16 Å. Those two atoms are 2.09 Å apart.", "energy_eV": {"HSE06": 1110.977}, "of_which_Kumagai_Oba_correction_eV": 1.556}], "search": {"charges_tried": [-5, -4, -3, -2, -1, 0, 1], "r2SCAN_relaxations_in_the_small_cell": 256, "r2SCAN_relaxations_in_the_main_cell": 12, "HSE06_relaxations": 7}, "host_crystal": {"lattice": "measured (Schutte et al., Journal of Solid State Chemistry, 1987, doi:10.1016/0022-4596(87)90057-0), with the atoms relaxed in r²SCAN", "primitive_cell_Å": ["3.1530 0.0000 0.0000", "-1.5765 2.7306 0.0000", "0.0000 0.0000 12.3230"], "atoms_Å": ["W 0.0000 1.8204 3.0808", "W 1.5765 0.9102 9.2423", "S 0.0000 1.8204 7.6779", "S 1.5765 0.9102 4.6451", "S 1.5765 0.9102 1.5164", "S 0.0000 1.8204 10.8066"], "static_permittivity_in_r2SCAN_xx_yy_zz": [13.4, 13.4, 5.8], "supercells": {"small": {"atoms": 72, "nearest_image_Å": 10.9}, "main": {"atoms": 120, "nearest_image_Å": 12.6, "matrix": [[0, -4, 0], [1, 0, 1], [-5, -3, 0]], "k_point": [0.23, 0.27, 0.25]}, "large": {"atoms": 240, "nearest_image_Å": 17.6}}}, "notes_on_the_results": {"notes_with_values_in_HSE06_unless_they_name_another_method": ["Ta_W(0) has a state whose carrier is too diffuse for this cell (34% of it is on the far half of the atoms), which isn't counted. As the cell gives it, it would be stable by up to 0.06 eV, so a level near that band may be missing."]}, "run_times": ["search of many r²SCAN relaxations, four at a time, in the small cell, 11 runs (72 atoms): 769 to 1,634 s each on 16 vCPUs (AMD EPYC).", "r²SCAN relaxation, in the main cell, 19 runs: 48 to 168 s each on 8 vCPUs (AMD EPYC).", "HSE06 band edges, in the primitive cell (6 atoms): 13 s on 32 vCPUs (AMD EPYC).", "r²SCAN band edges, in the primitive cell, 2 runs (6 atoms): 6 to 11 s each on 32 vCPUs (AMD EPYC).", "HSE06 relaxation, in the main cell, 8 runs: 6 to 13 s each on one H100.", "r²SCAN relaxation, in the large cell, 4 runs: 4 to 8 s each on one H100."]}